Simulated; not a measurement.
{"formula": "Gd2HfO5", "space_group": "Cmcm", "property": "a calculation that gave no result", "of": {"calculation": "magnetocrystalline anisotropy", "settings": {"functional": "r2SCAN", "self-consistent": true}}, "method": {"name": "magnetocrystalline anisotropy, for the crystal as relaxed in r²SCAN", "program": "dft"}, "notes": ["The remaining notes are on the crystal's structure and ground state.", "The gap in r²SCAN is typically 20 to 30% too narrow, by our tests.", "r²SCAN can choose the wrong magnetic order, or give one to a crystal that really has none."], "caution": "The crystal's structure or ground state is in some doubt; see the notes after the results.", "structure": {"cell": {"a": 4.117, "b": 11.4, "c": 10.922}, "sites": [["Gd", "8f", 0, 0.1392, 0.0676], ["Hf", "4c", 0, 0.8252, 0.25], ["O", "4c", 0, 0.2706, 0.25], ["O", "8f", 0, 0.0491, 0.6195], ["O", "8f", 0, 0.288, 0.5901]], "relaxed_in": "r²SCAN", "starting_structure": "a calculated one from the Materials Project"}, "ground_state": {"method": "r²SCAN", "program": "dft", "energy_above_hull_meV_per_atom": 55, "magnetic_order": "antiferromagnetic"}, "notes_on_the_results": {"notes": ["The anisotropy is not settled, since the spins' response to spin–orbit coupling comes out unstable. An unstable response may be the method's fault, or the calculated collinear order may be no minimum.", "The remaining notes are on the crystal's structure and ground state.", "Another structure of this formula, one from the Materials Project in space group Pnma, lies 6 meV per atom below the crystal."]}, "run_times": {"this_calculation": ["r²SCAN single point with force-theorem magnetic anisotropy, stopped by an error, 3 runs (16 atoms, 48 k-points, spin-polarised): 58 to 68 s each on 16 vCPUs (AMD EPYC), summing to 3.1 min."]}}